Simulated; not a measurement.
{"formula": "MgSn2O3", "space_group": "Pnma", "property": "band gap under pressure", "method": {"name": "r²SCAN, from cells of slightly less and more volume with the shape and atoms relaxed, at 0 K", "program": "dft", "known_error": "In our tests of r²SCAN on nine mostly stiff crystals without moments, the gap's dE/d ln V was on average 1.0 eV from the measured one and its dE/dP 7 meV per GPa, though a soft crystal's error per GPa can be many times that."}, "notes": ["The slopes leave out spin–orbit coupling, which can change them.", "The remaining notes are on the crystal's structure and ground state.", "The gap in r²SCAN is typically 20 to 30% too narrow, by our tests."], "structure": {"cell": {"a": 6.298, "b": 3.62, "c": 16.485}, "sites": [["Mg", "4c", 0.2205, 0.25, 0.1681], ["Sn", "4c", 0.2677, 0.25, 0.5037], ["Sn", "4c", 0.3571, 0.25, 0.8326], ["O", "4c", 0.0409, 0.25, 0.2675], ["O", "4c", 0.088, 0.25, 0.0513], ["O", "4c", 0.1771, 0.25, 0.6346]], "relaxed_in": "r²SCAN", "starting_structure": "a calculated one from the Open Quantum Materials Database"}, "values": {"gap_slope_with_pressure_meV_per_GPa": -49.3, "gap_slope_with_log_volume_eV": 2.32, "least_direct_gap_slope_with_log_volume_eV": 3.39, "hydrostatic_bulk_modulus_GPa": 46.9}, "ground_state": {"method": "r²SCAN", "program": "dft", "energy_above_hull_meV_per_atom": 101, "band_gap_eV": 1.28, "band_gap_with_spin_orbit_eV": 1.27, "magnetic_order": "none"}, "notes_on_the_results": {"notes": ["With 2% less and more volume (steps of 0.02 in ln V), and the shape and atoms relaxed, the pressure changes by +1.02 and −0.85 GPa, which is a bulk modulus of 46.9 GPa. Each 1% of volume changes a by 0.67%, b by −0.01% and c by 0.34%.", "The r²SCAN gap changes by −43 meV when squeezed and by +49 meV when stretched, so dE/d ln V is 2.32 eV and dE/dP is −49.3 meV per GPa.", "The least direct gap changes by −68 meV when squeezed and by +68 meV when stretched, so its dE/d ln V is 3.39 eV and its dE/dP is −72.2 meV per GPa."]}, "run_times": {"this_property": ["r²SCAN relaxation in a fixed cell, 8 runs (24 atoms, 100 k-points): from 18 s (3 steps) to 28 s (5 steps) on 16 vCPUs (AMD EPYC), summing to 3.1 min.", "r²SCAN single point with band energies, 3 runs (24 atoms, bands at 37 k-points): from 9 s to 14 s (both of those: 30 k-points) on 16 vCPUs (AMD EPYC), summing to 34 s.", "Together these used 59 vCPU-minutes."]}}